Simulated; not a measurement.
{"formula": "MgRhF5", "space_group": "C2/c", "property": "Bader charges", "method": {"name": "r²SCAN, with Bader's analysis of the density", "program": "our DFT code", "known_error": "In our tests on over 100 crystals, our DFT code's and VASP's mean charges of an element differed by 0.01 e in the median, and by about 0.3 e at most, in perchlorates, where our DFT code's match a calculation with all the electrons."}, "notes": ["Sites are numbered by element in the order of the structure's list, and are given only where an element's atoms differ by 0.05 e or more.", "A Bader charge is not an oxidation state: in a salt it's usually smaller, and in an alloy it also counts how the atoms share the space.", "Our own script averages the atoms' charges, and gives any maximum of the density on a bond between two like atoms of a non-metal or metalloid to those atoms.", "The remaining notes are on the crystal's structure and ground state.", "In our tests on compounds of Rh, Ir, Pd, Pt or Au with oxygen or a halogen, the gap in r²SCAN was typically 30 to 50% narrower than HSE06's, which may itself be too wide."], "caution": "The crystal's structure or ground state is in some doubt; see the notes after the results.", "structure": {"cell": {"a": 5.179, "b": 10.076, "c": 7.27, "beta": 108.71}, "sites": [["Mg", "4e", 0, 0.272, 0.25], ["Rh", "4a", 0, 0, 0], ["F", "4e", 0, 0.9174, 0.25], ["F", "8f", 0.1988, 0.1556, 0.1398], ["F", "8f", 0.1746, 0.3868, 0.4612]], "relaxed_in": "r²SCAN", "starting_structure": "a calculated one from the Alexandria database"}, "values": {"mean_charges_e": {"Mg": 1.8, "Rh": 1.7, "F": -0.7}, "charges_of_unlike_sites_e": {"F1": -0.61, "F2": -0.71, "F3": -0.73}, "mean_basin_volumes_Å3": {"Mg": 5.1, "Rh": 12.1, "F": 14.5}}, "ground_state": {"method": "r²SCAN", "program": "our DFT code", "energy_above_hull_meV_per_atom": 117, "magnetic_order": "none"}, "notes_on_the_results": {"notes": ["The remaining notes are on the crystal's structure and ground state.", "The crystal's relaxation moved far from the starting structure.", "Another structure of this formula, one built by analogy with a form of MgCoF₅, in space group C2/c too but with its atoms arranged differently, lies 38 meV per atom below the crystal."]}, "run_times": {"this_property": ["Our DFT code, r²SCAN single point with Bader charges (14 atoms, 245 k-points): 8 s on 16 vCPUs (AMD EPYC)."]}}